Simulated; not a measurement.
{"formula": "LaVOS2", "space_group": "C2/m", "property": "infrared spectrum", "method": {"name": "r²SCAN+U (U = 1 eV on V), from the harmonic vibrations at Γ and the Born charges, with those charges from Berry phases, and with the electronic permittivity in PBEsol+U (U = 2.4 eV on V)", "program": "dft", "known_error": "In our tests of r²SCAN on 200 measured infrared and Raman lines of 41 crystals, half of the frequencies were within 1.6% and nine in ten within 7%, soft ones worst, but no intensity was compared with a measurement; none of those tests was on a magnet or was in r²SCAN+U."}, "notes": ["By symmetry, the optical modes are 12Ag + 12Bg, seen in Raman spectra alone; and 17Au + 16Bu, seen in infrared spectra alone.", "Only a few kinds of bond are examined in naming a mode's motion, so it may also stretch others.", "The lines are at their harmonic, transverse frequencies. Stability away from Γ wasn't calculated. Intensities are areas, averaged over directions and for a mole of the formula as it's written. A relative one has the largest as 100, and is null where symmetry forbids the line. Brackets give the direction of the field that is absorbed. Only the main shares of the kinetic energy are given.", "The remaining notes are on the crystal's structure and ground state.", "r²SCAN can choose the wrong magnetic order, or give one to a crystal that really has none."], "caution": "The crystal's structure or ground state is in some doubt; see the notes after the results.", "structure": {"cell": {"a": 11.532, "b": 3.764, "c": 8.115, "beta": 90.5}, "sites": [["La", "4i", 0.2358, 0, 0.7097], ["V", "2a", 0, 0, 0], ["V", "2d", 0, 0.5, 0.5], ["O", "4i", 0.3357, 0, 0.4409], ["S", "4i", 0.041, 0, 0.301], ["S", "4i", 0.3646, 0, 0.035]], "relaxed_in": "r²SCAN", "starting_structure": "a guess, made by putting other elements into another crystal's structure, and relaxing or resizing it with learned potentials"}, "values": {"infrared_active_lines": 33, "strongest_line_cm-1": 470, "its_intensity_km_per_mol": 769, "total_intensity_km_per_mol": 3864, "highest_polar_longitudinal_frequency_cm-1": 537, "lines": [{"frequency_cm-1": 65, "symmetry": "Ag", "relative_intensity": null, "raman_active": true, "kinetic_energy": "La 84%"}, {"frequency_cm-1": 81, "symmetry": "Bg", "relative_intensity": null, "raman_active": true, "kinetic_energy": "La 89%"}, {"frequency_cm-1": 87, "symmetry": "Au (∥ b)", "relative_intensity": 0, "raman_active": false, "kinetic_energy": "La 77%, V 17%"}, {"frequency_cm-1": 88, "symmetry": "Bu (⊥ b)", "relative_intensity": 0, "raman_active": false, "kinetic_energy": "La 47%, V 28%, S 22%"}, {"frequency_cm-1": 99, "symmetry": "Au (∥ b)", "relative_intensity": 0, "raman_active": false, "kinetic_energy": "V 48%, S 39%"}, {"frequency_cm-1": 100, "symmetry": "Ag", "relative_intensity": null, "raman_active": true, "kinetic_energy": "La 98%"}, {"frequency_cm-1": 105, "symmetry": "Bg", "relative_intensity": null, "raman_active": true, "kinetic_energy": "La 97%"}, {"frequency_cm-1": 118, "symmetry": "Au (∥ b)", "relative_intensity": 6, "raman_active": false, "kinetic_energy": "V 37%, La 36%, S 26%"}, {"frequency_cm-1": 119, "symmetry": "Bu (⊥ b)", "relative_intensity": 0, "raman_active": false, "kinetic_energy": "La 51%, V 29%, S 20%"}, {"frequency_cm-1": 124, "symmetry": "Au (∥ b)", "relative_intensity": 0, "raman_active": false, "kinetic_energy": "La 56%, V 31%"}, {"frequency_cm-1": 126, "symmetry": "Bu (⊥ b)", "relative_intensity": 3, "raman_active": false, "kinetic_energy": "V 49%, La 33%, S 17%"}, {"frequency_cm-1": 137, "symmetry": "Au (∥ b)", "relative_intensity": 0, "raman_active": false, "kinetic_energy": "V 62%, S 25%"}, {"frequency_cm-1": 141, "symmetry": "Bg", "relative_intensity": null, "raman_active": true, "kinetic_energy": "La 94%"}, {"frequency_cm-1": 142, "symmetry": "Bu (⊥ b)", "relative_intensity": 11, "raman_active": false, "kinetic_energy": "S 44%, V 35%, La 20%"}, {"frequency_cm-1": 144, "symmetry": "Bu (⊥ b)", "relative_intensity": 10, "raman_active": false, "kinetic_energy": "V 62%, S 27%"}, {"frequency_cm-1": 154, "symmetry": "Ag", "relative_intensity": null, "raman_active": true, "kinetic_energy": "S 77%, La 22%"}, {"frequency_cm-1": 156, "symmetry": "Au (∥ b)", "relative_intensity": 0, "raman_active": false, "kinetic_energy": "S 44%, V 44%"}, {"frequency_cm-1": 170, "symmetry": "Bu (⊥ b)", "relative_intensity": 32, "raman_active": false, "kinetic_energy": "S 65%, La 19%"}, {"frequency_cm-1": 170, "symmetry": "Ag", "relative_intensity": null, "raman_active": true, "kinetic_energy": "La 74%, S 24%"}, {"frequency_cm-1": 175, "symmetry": "Bg", "relative_intensity": null, "raman_active": true, "kinetic_energy": "S 95%"}, {"frequency_cm-1": 182, "symmetry": "Ag", "relative_intensity": null, "raman_active": true, "kinetic_energy": "S 87%"}, {"frequency_cm-1": 200, "symmetry": "Au (∥ b)", "relative_intensity": 0, "raman_active": false, "kinetic_energy": "S 57%, La 21%, V 19%"}, {"frequency_cm-1": 215, "symmetry": "Bg", "relative_intensity": null, "raman_active": true, "kinetic_energy": "S 94%", "motion": "stretches V–S"}, {"frequency_cm-1": 219, "symmetry": "Bu (⊥ b)", "relative_intensity": 2, "raman_active": false, "kinetic_energy": "V 71%, S 27%"}, {"frequency_cm-1": 229, "symmetry": "Bu (⊥ b)", "relative_intensity": 65, "raman_active": false, "kinetic_energy": "S 50%, V 41%", "motion": "stretches V–S"}, {"frequency_cm-1": 230, "symmetry": "Ag", "relative_intensity": null, "raman_active": true, "kinetic_energy": "S 93%"}, {"frequency_cm-1": 231, "symmetry": "Au (∥ b)", "relative_intensity": 3, "raman_active": false, "kinetic_energy": "S 61%, V 30%"}, {"frequency_cm-1": 233, "symmetry": "Bg", "relative_intensity": null, "raman_active": true, "kinetic_energy": "S 86%"}, {"frequency_cm-1": 239, "symmetry": "Au (∥ b)", "relative_intensity": 3, "raman_active": false, "kinetic_energy": "V 58%, S 29%", "motion": "stretches V–S"}, {"frequency_cm-1": 243, "symmetry": "Ag", "relative_intensity": null, "raman_active": true, "kinetic_energy": "S 100%", "motion": "stretches V–S"}, {"frequency_cm-1": 245, "symmetry": "Bg", "relative_intensity": null, "raman_active": true, "kinetic_energy": "S 100%", "motion": "stretches V–S"}, {"frequency_cm-1": 259, "symmetry": "Au (∥ b)", "relative_intensity": 32, "raman_active": false, "kinetic_energy": "S 62%, V 37%", "motion": "stretches V–S"}, {"frequency_cm-1": 275, "symmetry": "Au (∥ b)", "relative_intensity": 33, "raman_active": false, "kinetic_energy": "S 43%, V 42%", "motion": "stretches V–S"}, {"frequency_cm-1": 275, "symmetry": "Bu (⊥ b)", "relative_intensity": 3, "raman_active": false, "kinetic_energy": "S 45%, V 35%, O 15%", "motion": "stretches V–S"}, {"frequency_cm-1": 279, "symmetry": "Bg", "relative_intensity": null, "raman_active": true, "kinetic_energy": "S 96%", "motion": "stretches V–S"}, {"frequency_cm-1": 282, "symmetry": "Bu (⊥ b)", "relative_intensity": 16, "raman_active": false, "kinetic_energy": "S 55%, V 35%", "motion": "stretches V–S"}, {"frequency_cm-1": 286, "symmetry": "Au (∥ b)", "relative_intensity": 32, "raman_active": false, "kinetic_energy": "S 50%, V 43%", "motion": "stretches V–S"}, {"frequency_cm-1": 291, "symmetry": "Bu (⊥ b)", "relative_intensity": 5, "raman_active": false, "kinetic_energy": "S 63%, V 36%", "motion": "stretches V–S"}, {"frequency_cm-1": 293, "symmetry": "Bu (⊥ b)", "relative_intensity": 28, "raman_active": false, "kinetic_energy": "V 57%, S 40%", "motion": "stretches V–S"}, {"frequency_cm-1": 293, "symmetry": "Ag", "relative_intensity": null, "raman_active": true, "kinetic_energy": "S 92%", "motion": "stretches V–S"}, {"frequency_cm-1": 309, "symmetry": "Au (∥ b)", "relative_intensity": 1, "raman_active": false, "kinetic_energy": "S 64%, V 26%", "motion": "stretches V–S"}, {"frequency_cm-1": 311, "symmetry": "Bu (⊥ b)", "relative_intensity": 10, "raman_active": false, "kinetic_energy": "S 67%, V 27%", "motion": "stretches V–S"}, {"frequency_cm-1": 317, "symmetry": "Au (∥ b)", "relative_intensity": 0, "raman_active": false, "kinetic_energy": "V 45%, S 44%", "motion": "stretches V–S"}, {"frequency_cm-1": 320, "symmetry": "Bg", "relative_intensity": null, "raman_active": true, "kinetic_energy": "S 98%", "motion": "stretches V–S"}, {"frequency_cm-1": 325, "symmetry": "Ag", "relative_intensity": null, "raman_active": true, "kinetic_energy": "S 82%, O 17%", "motion": "stretches V–S"}, {"frequency_cm-1": 331, "symmetry": "Ag", "relative_intensity": null, "raman_active": true, "kinetic_energy": "O 88%", "motion": "turns VO₂ groups"}, {"frequency_cm-1": 341, "symmetry": "Au (∥ b)", "relative_intensity": 56, "raman_active": false, "kinetic_energy": "O 85%", "motion": "bends VO₂ groups"}, {"frequency_cm-1": 367, "symmetry": "Ag", "relative_intensity": null, "raman_active": true, "kinetic_energy": "O 76%, S 22%", "motion": "turns VO₂ groups"}, {"frequency_cm-1": 367, "symmetry": "Bu (⊥ b)", "relative_intensity": 49, "raman_active": false, "kinetic_energy": "O 64%, V 30%", "motion": "stretches La–O"}, {"frequency_cm-1": 370, "symmetry": "Au (∥ b)", "relative_intensity": 0, "raman_active": false, "kinetic_energy": "O 80%", "motion": "bends VO₂ groups"}, {"frequency_cm-1": 371, "symmetry": "Bg", "relative_intensity": null, "raman_active": true, "kinetic_energy": "O 94%", "motion": "turns VO₂ groups"}, {"frequency_cm-1": 380, "symmetry": "Bu (⊥ b)", "relative_intensity": 0, "raman_active": false, "kinetic_energy": "O 95%", "motion": "bends VO₂ groups"}, {"frequency_cm-1": 388, "symmetry": "Bg", "relative_intensity": null, "raman_active": true, "kinetic_energy": "O 86%", "motion": "turns VO₂ groups"}, {"frequency_cm-1": 470, "symmetry": "Bu (⊥ b)", "relative_intensity": 100, "raman_active": false, "kinetic_energy": "O 80%, V 15%", "motion": "stretches V–O antisymmetrically"}, {"frequency_cm-1": 529, "symmetry": "Au (∥ b)", "relative_intensity": 0, "raman_active": false, "kinetic_energy": "O 72%, V 25%", "motion": "stretches V–O antisymmetrically"}, {"frequency_cm-1": 545, "symmetry": "Ag", "relative_intensity": null, "raman_active": true, "kinetic_energy": "O 98%", "motion": "stretches V–O symmetrically"}, {"frequency_cm-1": 553, "symmetry": "Bg", "relative_intensity": null, "raman_active": true, "kinetic_energy": "O 95%", "motion": "stretches V–O symmetrically"}]}, "ground_state": {"method": "r²SCAN", "program": "dft", "energy_above_hull_meV_per_atom": 3, "magnetic_order": "antiferromagnetic", "kind_of_order_is_decided_in_this_method": false}, "notes_on_the_results": {"notes": ["In r²SCAN the gap is under 0.3 eV, so the crystal was relaxed again in r²SCAN+U, with a U of 1 eV on V. These results are for that crystal, and the structure that is given is the one from which it began. The new cell is 0.7% larger, with the space group P2_1/c, and its gap on the k-mesh is 0.62 eV. Any axes, sites and symmetries in these results are that group's. HSE06 gave no electronic permittivity. The response to a field didn't converge with the k-points of our usual mesh, and no finer one was run. So PBEsol stood in for HSE06, with a U of 2.4 eV on V. In our tests PBEsol+U's value was 8 to 34% above HSE06's in seven magnets, and 81% in one with a narrow gap, so it doesn't compare well with another crystal's in HSE06.", "The Born charges, as means over directions and each element's atoms, are 4.46 for La, 3.25 for V, −3.05 for O and −2.33 for S. A line's dipole needn't follow from the mean Born charges, since their principal values run from 2.08 to 4.13 for V, from −3.76 to −2.53 for O and from −3.31 to −1.86 for S.", "The remaining notes are on the crystal's structure and ground state.", "The magnetic order is undecided, since the lowest states are too close to rank with confidence.", "Without a U, the gap in r²SCAN of a compound with moments on an open d shell can be several times too narrow."]}, "run_times": {"this_property": ["r²SCAN+U single point, 4 runs (20 atoms, spin-polarised): from 21 s (16 k-points, light settings) to 26 s (24 k-points) on 4 vCPUs (AMD EPYC), summing to 97 s.", "r²SCAN+U single point, 3 runs (20 atoms, spin-polarised): from 18 s (24 k-points) to 68 s (128 k-points) on 16 vCPUs (AMD EPYC), summing to 1.8 min.", "r²SCAN+U search for the lowest filling of the orbitals, 3 runs (20 atoms, 8 k-points, spin-polarised, light settings): 37 s to 4.1 min each on 4 vCPUs (AMD EPYC), summing to 7.0 min.", "r²SCAN+U relaxation, 4 runs (20 atoms, spin-polarised): from 26 s (48 k-points, 2 steps) to 78 s (48 k-points, 6 steps) on 16 vCPUs (AMD EPYC), summing to 3.5 min.", "r²SCAN+U single point with band energies, 2 runs (20 atoms, 120 k-points, spin-polarised): 38 s (bands at 195 k-points) and 46 s (bands at 38 k-points) on 16 vCPUs (AMD EPYC).", "r²SCAN+U finite-difference Γ-point phonons with their ground state (20 atoms, 72 k-points, spin-polarised): 48 min on 16 vCPUs (AMD EPYC).", "r²SCAN+U single point with Berry-phase polarisation, 31 runs (20 atoms, 200 k-points, spin-polarised): 72 s to 2.8 min each on 16 vCPUs, summing to 74 min.", "HSE06 single point (20 atoms, 24 k-points, spin-polarised): 38 min on 16 vCPUs (AMD EPYC).", "HSE06 DFPT permittivity and Born charges with their ground state (20 atoms, 24 k-points, spin-polarised): 84 min on 32 vCPUs (AMD EPYC).", "PBEsol+U single point, 12 runs (20 atoms, spin-polarised): from 13 s (16 k-points, light settings) to 38 s (24 k-points) on 4 vCPUs (AMD EPYC), summing to 5.0 min.", "PBEsol+U single point (20 atoms, 120 k-points, spin-polarised): 33 s on 16 vCPUs (AMD EPYC).", "PBEsol+U search for the lowest filling of the orbitals, 2 runs (20 atoms, 8 k-points, spin-polarised, light settings): 21 s to 4.1 min each on 4 vCPUs (AMD EPYC).", "PBEsol+U single point with band energies, 3 runs (20 atoms, 120 k-points, spin-polarised): from 36 s (bands at 15 k-points) to 55 s (bands at 195 k-points) on 16 vCPUs (AMD EPYC), summing to 2.1 min.", "PBEsol+U DFPT permittivity and Born charges with their ground state (20 atoms, 72 k-points, further k-points of its own for the field's response, spin-polarised): 16 min on 16 vCPUs (AMD EPYC).", "Together these used 95 vCPU-hours."]}}